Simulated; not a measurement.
{"formula": "Zr2Ni6Ga", "space_group": "P-3m1", "property": "Bader charges", "method": {"name": "r²SCAN, with Bader's analysis of the density", "program": "our DFT code", "known_error": "In our tests on over 100 crystals, our DFT code's and VASP's mean charges of an element differed by 0.01 e in the median, and by about 0.3 e at most, in perchlorates, where our DFT code's match a calculation with all the electrons."}, "notes": ["A Bader charge is not an oxidation state: in a salt it's usually smaller, and in an alloy it also counts how the atoms share the space.", "Our own script averages the atoms' charges, and gives any maximum of the density on a bond between two like atoms of a non-metal or metalloid to those atoms.", "Electrons between the atoms, as in an electride, count as an atom's unless the density has a maximum there."], "values": {"mean_charges_e": {"Zr": 1.65, "Ni": -0.55, "Ga": -0.02}, "mean_basin_volumes_Å3": {"Zr": 13.4, "Ni": 13.3, "Ga": 13.2}}, "structure": {"cell": {"a": 5.045, "c": 5.428}, "sites": [["Zr", "2d", "1/3", "2/3", 0.1636], ["Ni", "6i", 0.1756, 0.8244, 0.6703], ["Ga", "1a", 0, 0, 0]], "relaxed_in": "r²SCAN", "starting_structure": "a calculated one from the Alexandria database"}, "ground_state": {"method": "r²SCAN", "program": "our DFT code", "energy_above_hull_meV_per_atom": 68, "magnetic_order": "none"}, "run_times": {"this_property": ["Our DFT code, r²SCAN single point with Bader charges (9 atoms, 900 k-points): 21 s on 4 vCPUs (AMD EPYC)."]}}